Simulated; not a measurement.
{"formula": "CuGeSe3", "space_group": "C2/m", "property": "orbital make-up of the electronic states", "method": {"name": "r²SCAN+rVV10, with Löwdin's projections of the states", "program": "our DFT code", "known_error": "In our tests on 61 crystals, our DFT code and VASP agreed within 0.05 eV on a centre and 1 point on a share nine times in ten, but another choice of orbitals often changes a share by 10 to 60% of itself, and typically moves a centre by 0.1 eV, or by 0.3 for an early metal's d and 0.7 for a metal's p."}, "notes": ["Our DFT code projects the states on free atoms' orbitals, made orthogonal by Löwdin's method, and our own script averages over energy, so counts and shares are approximate.", "A shell's centre is the mean energy of the middle 80% of its filled states, over all its element's atoms, and its marks are the means around their 10% and 90% points. Its count includes its share of the bonds, so a formally empty shell has one too.", "Energies are from the Fermi level, and states are counted down to −12 eV, or −17 for Ge 4s, Ge 4p and Se 4p. A shell may have gaps between its marks, so its centre is a mean and needn't be a level. Weight in a distant band can pull a mark far out, and the centre too.", "Densities of states are of both spins, and are converged to about 5%, except beside narrow peaks and in dips. Those at the Fermi level are averaged over about 0.1 eV, so beside a steep edge they take in its tail.", "The rest of the states lies in shells that aren't named, such as most elements' outer s, or in no orbital, as between the atoms. Most metals' empty p shells aren't projected on, so their neighbours' counts and shares take in part of that weight.", "These states are calculated without spin–orbit coupling, which would split Se 4p."], "values": {"filled_shells": {"Cu 3d": {"electrons_per_atom": 9.6, "centre_eV": -2.74, "lower_mark_eV": -4.1, "upper_mark_eV": -1.5}, "Ge 4s": {"electrons_per_atom": 1.3, "centre_eV": -9.95, "lower_mark_eV": -14.8, "upper_mark_eV": -5.9}, "Ge 4p": {"electrons_per_atom": 2.3, "centre_eV": null, "lower_mark_eV": null, "upper_mark_eV": -2.3}, "Se 4p": {"electrons_per_atom": 4.4, "centre_eV": -3.21, "lower_mark_eV": -6.2, "upper_mark_eV": -0.9}}, "states_at_the_fermi_level_per_eV_per_atom": 0.42, "mean_states_per_eV_per_atom_in_ranges_from_the_fermi_level": {"−1.5 to 0 eV": 0.54, "−0.3 to 0 eV": 0.35, "0 to 0.3 eV": 0.33, "0 to 1.5 eV": 0.15}, "shares_at_the_fermi_level_percent": {"Se 4p": 69, "Cu 3d": 23, "Ge 4p": 2, "Ge 4s": 1, "the rest": 5}, "states_at_the_fermi_level_per_eV_per_atom_of_its_element": {"Cu 3d": 0.48, "Ge 4s": 0.027, "Ge 4p": 0.051, "Se 4p": 0.47}}, "structure": {"cell": {"a": 12.863, "b": 3.616, "c": 9.907, "beta": 95.34}, "sites": [["Cu", "4i", 0.1424, 0, 0.3988], ["Ge", "4i", 0.43, 0, 0.2212], ["Se", "4i", 0.1356, 0, 0.9173], ["Se", "4i", 0.3533, 0, 0.4342], ["Se", "4i", 0.3848, 0, 0.7621]], "relaxed_in": "r²SCAN+rVV10", "starting_structure": "a calculated one from the Alexandria database"}, "ground_state": {"method": "r²SCAN+rVV10", "program": "our DFT code", "energy_above_hull_meV_per_atom": 62, "magnetic_order": "none"}, "notes_on_the_results": {"notes": ["Part of Ge 4p lies far down, among the s bands, which pull its lower mark down to −13.7 eV, and can pull its centre too, which comes out at −5.95 eV, so neither is given as a value.", "Within 1.5 eV of the Fermi level the density of states, per eV and atom and averaged over about 0.1 eV, is highest (0.81) at the lower end of that range. Unaveraged, it is under 0.002, as in a gap or a very light band, from about +0.87 to +1.07 eV."]}, "run_times": {"this_property": ["Our DFT code, r²SCAN+rVV10 single point with density of states (10 atoms, 400 k-points, 2,527-point k-mesh for the density of states): 80 s on 16 vCPUs (AMD EPYC)."]}}